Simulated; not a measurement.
{"formula": "SrYAgS3", "space_group": "C2/m", "property": "refractive index and optical absorption", "method": {"name": "r²SCAN by independent particles, moved to HSE06's gap, without excitons, local fields, phonons or spin–orbit coupling", "program": "dft", "known_error": "In our tests on 54 crystals with direct gaps over 1.2 eV, it missed the refractive index measured below the gap by 3% on average, while Abbe numbers were about a quarter too high, and absorption near the edge was often only half the measured."}, "notes": ["The onsets share the error of HSE06's gap. In our tests on 80 compounds of Cu or Ag, HSE06 missed the measured gap by 0.35 eV on average, and was usually too narrow.", "Coordinates of k are in the reciprocal axes of the conventional cell.", "The remaining notes are on the crystal's structure and ground state.", "r²SCAN puts Cu's and Ag's filled d levels too high, so such a compound's gap is typically 0.6 to 1.1 eV too narrow, and can close."], "caution": "Some of these results are doubtful; see the notes after them.", "values": {"refractive_index_at_long_wavelengths": 2.4, "electronic_permittivity": 5.78, "refractive_index_at_589_nm": 2.57, "refractive_index_at_589_nm_by_polarisation": {"at 5° from a": 2.53, "nearly perpendicular to the ab plane": 2.58, "along b": 2.59}, "birefringence_at_long_wavelengths": 0.034, "birefringence_at_589_nm": 0.057, "abbe_number": null, "onset_of_direct_absorption_at_1_per_μm_eV": 2.64, "onset_above_band_gap_eV": 0.86, "onset_of_direct_absorption_at_10_per_μm_eV": 3.6, "direct_absorption_at_589_nm_per_μm": 0.11, "efficiency_of_an_ideal_solar_cell_0.5_μm_thick_by_direct_absorption_percent": 9.5}, "structure": {"cell": {"a": 17.332, "b": 3.971, "c": 8.362, "beta": 103.61}, "sites": [["Ag", "4i", 0.021, 0, 0.7119], ["Sr", "4i", 0.3668, 0, 0.9297], ["Y", "4i", 0.3354, 0, 0.4137], ["S", "2a", 0, 0, 0], ["S", "2d", 0, 0.5, 0.5], ["S", "4i", 0.1724, 0, 0.3614], ["S", "4i", 0.1802, 0, 0.819]], "relaxed_in": "r²SCAN", "starting_structure": "a calculated one, made by putting other elements into a structure from the Materials Project or the Crystallography Open Database and relaxing it with the learned potential PET-OMat"}, "ground_state": {"method": "r²SCAN", "program": "dft", "energy_above_hull_meV_per_atom": 4, "magnetic_order": "none"}, "notes_on_the_results": {"notes": ["Every transition is moved up by 0.61 eV, which makes the least direct gap 1.82 eV, as in HSE06. The band gap in HSE06 is 1.78 eV, and without phonons nothing is absorbed between the two.", "The transition across r²SCAN's least direct gap, at the zone-boundary point k = (1, 0, 0), is forbidden or nearly so: its Kane energy 2|p|²/m is under 0.01 eV. The first transition at that point whose mean Kane energy is 1 eV or more lies 1.21 eV higher.", "Direct absorption that is under 1 per μm, but can still matter in a thick piece, begins at the least direct gap of 1.82 eV.", "Some polarisation reaches 1 per μm at 2.25 eV, and at 3.17 eV all of them do, a spread of 0.92 eV. The first polarisation lies along b and the last at 28° from a, 90° apart.", "Up to 9 eV, the mean ε₂, smoothed, has peaks of 6.6 at 4.6 eV and 7.8 at 7.4 eV.", "Light of 589 nm lies above the direct gap, so the index there is the real part of a complex one, which we haven't tested and which can change fast with the wavelength. The mean index rises by 0.1389 from 656 to 486 nm, for an Abbe number of 11.3, which doesn't count, since the crystal absorbs at or near those wavelengths.", "Sunlight (AM1.5G) offers 20.1 mA/cm² above the band gap of 1.78 eV, of which a film 500 nm thick on a mirror, with no reflection at its front, absorbs 7.1. With only the radiative loss of a perfect absorber with that gap, a film's efficiency would be 9.5%."]}, "run_times": {"this_property": ["HSE06 single point with band energies (12 atoms, 64 k-points, bands at 1 k-point): 35 s on 16 vCPUs (AMD EPYC).", "r²SCAN single point with independent-particle optics, 2 runs (12 atoms, 80 k-points): 20 s (1 k-point for the optics, 38 empty bands) and 5.8 min (73 empty bands) on 4 vCPUs (AMD EPYC).", "Together these used 34 vCPU-minutes."]}}